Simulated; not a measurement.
{"formula": "AgMgGaF6", "space_group": "P-31c", "property": "point defect", "of": {"defect": "Si on Ga's site"}, "method": {"name": "r²SCAN supercell at one k-point, searched from several starting structures in PBEsol, relaxed in VASP, given its energies by single points in our DFT code, corrected for its size, and set against HSE06's band edges", "program": "VASP 6.6.1 for the supercells' structures, with our DFT code for their energies, our DFT code for the band edges and the permittivity, and pydefect 0.10.1 for the correction", "known_error": "Twenty donors' levels were 0.15 eV from measured ones on average, but the seven deeper than 0.1 eV were 0.4 off and the worst 1.4; formation energies were 0.5 eV off for Schottky and Frenkel pairs, nearly all in halides, and a like calculation of neutral oxygen vacancies was 0.8 eV off. All those tests but the oxygen vacancies' had VASP's energies for the supercells, and not our DFT code's. The cells weren't relaxed again in our DFT code, which would usually change the energies only slightly."}, "notes": ["Charges from +1 to −1 were calculated, in a supercell of 72 atoms whose images lie 10.3 Å apart. There, at one mean-value k-point, away from Γ, VASP relaxed ten defect structures with PBEsol, and then, with r²SCAN, the best at each charge that the defect held. A relaxation stops, often at its first step in the second functional, once it is predicted to gain under 4 meV more in the first or 8 meV in the second, and that gain is counted. One that runs out of steps may have up to 50 meV left. The size correction (after Kumagai and Oba) uses a static permittivity of 5.6.", "The remaining notes are on the crystal's structure and ground state.", "r²SCAN puts Cu's and Ag's filled d levels too high, so such a compound's gap is typically 1 to 2 eV too narrow, and can close."], "caution": "Some of these results are doubtful; see the notes after them.", "values": {"host_band_gap_eV": 4.56, "stable_charges": [1, 0], "transition_levels": [{"charges": "+1/0", "above_valence_band_eV": 4.32, "below_conduction_band_eV": 0.24, "kind": "shallow donor"}], "formation_energy_with_fermi_level_at_valence_band_top_eV": {"+1": -0.77, "0": 3.55, "-1": 8.41}, "formation_energy_with_fermi_level_in_mid_gap_eV": 1.51, "growth_for_these_energies": {"favours_the_defect": "most", "chemical_potentials_from_elements_at_0_K_eV": {"Si": -7.52, "Ga": -4.21}, "in_equilibrium_with": ["the phases into which the crystal would decompose, in its place", "solid Ag₂MgGaF₇ (structure by analogy)", "solid Ag₂F from the Materials Project", "solid MgSiF₆ (structure by analogy)"]}}, "structure": {"cell": {"a": 5.202, "c": 10.284}, "sites": [["Ag", "2b", 0, 0, 0], ["Mg", "2c", "1/3", "2/3", 0.25], ["Ga", "2d", "2/3", "1/3", 0.25], ["F", "12i", 0.0132, 0.3806, 0.6482]], "relaxed_in": "r²SCAN", "starting_structure": "a calculated one from the Alexandria database"}, "ground_state": {"method": "r²SCAN", "program": "our DFT code", "energy_above_hull_meV_per_atom": 28, "magnetic_order": "none"}, "notes_on_the_results": {"notes": ["Aligned by the mean electrostatic potential, HSE06's valence-band top lies 1.13 eV below r²SCAN's, and its conduction-band bottom 0.55 eV above r²SCAN's, whose gap is 2.88 eV with the supercell's settings. Unless it is said below, a deep level stays put while those edges move, so its depth changes by that edge's shift.", "The formation energies and levels are from single points in our DFT code with r²SCAN, at the same k-point, on the structures that VASP relaxed: the perfect cell's and the defect's at charges of +1, 0 and −1. The elements' energies are our DFT code's too, as the chemical potentials are. The structures, the spins, the orbitals that decide which states count and the band masses are VASP's. So are r²SCAN's own gap and band edges above.", "The level (+1/0) is shallow: no deeper state of its electron was found by a search that began in PBEsol, and a hydrogen-like model with a calculated band mass of 0.54 free-electron masses binds it by roughly 0.24 eV. No negative state was found to be stable in the gap (though the crossing (+1/−1) lies only 0.03 eV inside the conduction band).", "At a charge of +1, it has 6 F at 1.71 Å, where Ga had 6 F at 1.90 Å.", "At a charge of −1 it or the atoms near it can rearrange, but the best such structure that was found misses being stable by 0.30 eV where it comes nearest: it has 5 F at 1.76 to 1.82 Å, where Ga had 6 F at 1.90 Å (of which 1 F is now 3.79 Å away), and one F atom has moved 2.3 Å away from the defect's site.", "These energies put the crystal 28 meV per atom above its competing phases of other formulas, which is within the functional's error, so it is taken as level with them, which narrows the chemical potentials' range or fixes them.", "At a charge of −1 the extra electrons spread widely from each of the search's usual starting structures that settled in PBEsol, whose conduction band lies too low. So three distorted starting structures were relaxed again at a k-point where that band lies 0.96 eV higher. The lowest structure that kept those electrons localised was relaxed in r²SCAN at the usual k-point, and kept them there too.", "F₂ is taken as no richer than at 1000 K and 1 bar, and all else is at 0 K. With the Fermi level less than 0.77 eV above the valence-band top its energy is below zero, so it would form until it had pushed the Fermi level back.", "Only the nearest neighbours are listed, so longer bonds may be left out. HSE06 often makes so wide a gap too narrow, by a few tenths of an eV or, in the widest, by over 2 eV, so levels may lie further from one edge or both than is given, and one just inside the true gap may be missed. The edges' error also passes into the formation energies of charged states, and of those with a shallow or localised carrier."]}, "run_times": {"this_property": ["Our DFT code, r²SCAN single point, 2 runs (18 atoms): 8 s (48 k-points) and 14 s (196 k-points) on 4 vCPUs (AMD EPYC).", "Our DFT code, HSE06 single point with band energies (18 atoms, 48 k-points, bands at 2 k-points): 78 s on 16 vCPUs (Intel Xeon).", "Our DFT code, r²SCAN single point with band energies (18 atoms, 108 k-points, bands at 4 k-points): 12 s on 4 vCPUs (AMD EPYC).", "Our DFT code, r²SCAN DFPT Γ-point phonons, permittivity and Born charges with their ground state (18 atoms, 75 k-points, further k-points of its own for the field's response): 42 s on 16 vCPUs (AMD EPYC).", "pydefect, finite-size charge corrections, 10 runs: 2 to 3 s each on 4 vCPUs, summing to 23 s.", "Our DFT code, r²SCAN single point, 4 runs (72 atoms, 1 k-point): from 34 s to 79 s (spin-polarised) on 4 vCPUs (Intel Xeon), summing to 3.2 min.", "Its runs, timed or not, include those on the perfect crystal, and any on an element, but not those behind its hull of competing phases."]}}